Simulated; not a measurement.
{"formula": "CrHfNbO6", "space_group": "P4_2nm", "property": "electronic permittivity and Born charges", "method": {"name": "HSE06 perturbation theory, with the ions held, on the structure from r²SCAN+U (U = 1 eV on Cr), in its magnetic order and averaged over that order's domains", "program": "dft", "known_error": "In our tests of HSE06 on 15 magnetic insulators, beside four in which it gave no value or didn't finish, the electronic permittivity was typically 6% from the measured one, and no crystal's mean error was much over 10%, except in two compounds of Eu, whose values were 20 and 51% too high."}, "notes": ["The indices and the reflectance, at normal incidence, hold well below the gap and above the vibrations, and the polarisability is by Clausius and Mossotti's relation. A single permittivity is a mean over directions, and the single index and the reflectance follow from the mean electronic permittivity. The principal indices are listed lowest first, and the birefringence is their spread.", "Tensors have x along a and y in the plane of a and b, and a Born tensor is that of the atom at its site's listed position, with a row for each direction of the field. An element's sites are numbered in the structure's order.", "The structure's stability wasn't tested in HSE06.", "The values leave out spin–orbit coupling.", "The remaining notes are on the crystal's structure and ground state.", "In our tests on oxides, the gap in r²SCAN with a U missed measured ones by 0.5 eV on average, and was about as often too wide as too narrow.", "r²SCAN+U can choose the wrong magnetic order, or give one to a crystal that really has none."], "structure": {"cell": {"a": 4.714, "c": 9.263}, "sites": [["Cr", "2a", 0, 0, 0], ["Hf", "2a", 0, 0, 0.3306], ["Nb", "2a", 0, 0, 0.6657], ["O", "4c", 0.1889, 0.1889, 0.8331], ["O", "4c", 0.1985, 0.1985, 0.5079], ["O", "4c", 0.1997, 0.1997, 0.1618]], "relaxed_in": "r²SCAN+U (U = 1 eV on Cr)", "starting_structure": "a calculated one from the Alexandria database"}, "values": {"electronic_permittivity": 4.94, "refractive_index": 2.22, "principal_refractive_indices": [2.177, 2.177, 2.313], "birefringence": 0.137, "reflectance_below_the_gap": 0.144, "electronic_polarisability_Å3_per_formula_unit": 14.0, "electronic_permittivity_tensor": [[4.74, 0, 0], [0, 4.74, 0], [0, 0, 5.35]], "born_charges_e": [{"site": "Cr", "mean": 3.66, "tensor": [[3.45, -0.54, 0], [-0.54, 3.45, 0], [0, 0, 4.08]]}, {"site": "Hf", "mean": 5.77, "tensor": [[5.45, -0.75, 0], [-0.75, 5.45, 0], [0, 0, 6.41]]}, {"site": "Nb", "mean": 7.2, "tensor": [[6.82, -0.79, 0], [-0.79, 6.82, 0], [0, 0, 7.97]]}, {"site": "O1", "mean": -2.79, "tensor": [[-2.57, -1.35, -0.41], [-1.35, -2.57, -0.41], [-0.35, -0.35, -3.23]]}, {"site": "O2", "mean": -2.73, "tensor": [[-2.39, -1.19, 0.45], [-1.19, -2.39, 0.45], [0.31, 0.31, -3.42]]}, {"site": "O3", "mean": -2.79, "tensor": [[-2.9, -1.69, 0.19], [-1.69, -2.9, 0.19], [0.12, 0.12, -2.59]]}]}, "ground_state": {"method": "r²SCAN+U", "program": "dft", "energy_above_hull_meV_per_atom": 31, "magnetic_order": "antiferromagnetic"}, "run_times": {"this_property": ["HSE06 single point (36 atoms, 12 k-points, spin-polarised): 51 s on 16 vCPUs (AMD EPYC).", "HSE06 DFPT permittivity and Born charges with their ground state (36 atoms, 12 k-points, further k-points of its own for the field's response, spin-polarised): 20 min on 32 vCPUs (Intel Xeon).", "Together these used 11 vCPU-hours."]}}